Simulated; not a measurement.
{"formula": "Pt6InSb", "space_group": "P4/mmm", "property": "electric field gradients and quadrupole couplings", "method": {"name": "r²SCAN", "program": "dft", "known_error": "These runs use's own PAW data, which differ from the ground state's."}, "notes": ["The gradients are for atoms at rest. Vzz is the tensor's principal value of largest size. A coupling is the size of eQVzz/h, for the isotope's tabulated quadrupole moment Q (Stone, IAEA, INDC(NDS)-0833, 2021). A site's number counts its element's sites in the structure's order.", "Spin–orbit coupling is left out, which can move the gradients at and beside Pt, In and Sb. In our tests it moved some heavy elements' by next to nothing, and Bi's in Bi₂Se₃ by over half."], "caution": "Some of these results are doubtful; see the notes after them.", "structure": {"cell": {"a": 4.028, "c": 8.067}, "sites": [["Pt", "1a", 0, 0, 0], ["Pt", "1b", 0, 0, 0.5], ["Pt", "4i", 0, 0.5, 0.2502], ["In", "1c", 0.5, 0.5, 0], ["Sb", "1d", 0.5, 0.5, 0.5]], "relaxed_in": "r²SCAN", "starting_structure": "a calculated one from the Alexandria database"}, "values": {"sites": {"Pt1": {"Vzz_1e21_V_per_m2": -10.4, "asymmetry": 0.0, "Vzz_axis": "along c"}, "Pt2": {"Vzz_1e21_V_per_m2": -23.6, "asymmetry": 0.0, "Vzz_axis": "along c"}, "Pt3": {"Vzz_1e21_V_per_m2": -16.5, "asymmetry": 0.07, "Vzz_axis": "at right angles to c"}, "In": {"Vzz_1e21_V_per_m2": 0.59, "asymmetry": 0.0, "isotope": "115In", "quadrupole_coupling_size_MHz": 11.0, "highest_NQR_line_MHz": 1.83}, "Sb": {"Vzz_1e21_V_per_m2": 0.08, "asymmetry": 0.0, "isotope": "121Sb", "quadrupole_coupling_size_MHz": 1.03, "highest_NQR_line_MHz": 0.309}}}, "ground_state": {"method": "r²SCAN", "program": "dft", "energy_above_hull_meV_per_atom": 34, "magnetic_order": "none"}, "notes_on_the_results": {"notes": ["By Löwdin's projections in the DFT code, Pt1's d orbitals hold 9.07 electrons, and dxy + dx²−y² − (dxz + dyz)/2 − dz² is +0.03, with z along the axis of Vzz; Pt2's d orbitals hold 9.10 electrons, and dxy + dx²−y² − (dxz + dyz)/2 − dz² is −0.01, with z along the axis of Vzz; Pt3's d orbitals hold 9.08 electrons, and dxy + dx²−y² − (dxz + dyz)/2 − dz² is +0.01, with z along the axis of Vzz. These counts move charge from anions to cations, so they compare only between sites with like neighbours, and to about 0.03 electron. A positive imbalance makes Vzz more positive, but uneven p orbitals, which aren't counted, often outweigh it.", "The gradient at Pt1, Pt2 and Pt3 is what is left of large parts that cancel.", "At In and Sb, a coarser mesh of k-points may change the gradient by up to a quarter, or by 0.04 × 10²¹ V/m² where it is small.", "We haven't compared a gradient at Pt1, Pt2 and Pt3 with measurement, so the known error doesn't cover it."]}, "run_times": {"this_property": ["r²SCAN single point with electric field gradients (8 atoms, 2,800 k-points): 80 s on 4 vCPUs (Intel Xeon).", "r²SCAN single point with electric field gradients on a coarser k-mesh as a check (8 atoms, 1,440 k-points): 60 s on 4 vCPUs (Intel Xeon).", "r²SCAN single point (8 atoms, 648 k-points): 24 s on 4 vCPUs (AMD EPYC).", "Together these used 11 vCPU-minutes."]}}